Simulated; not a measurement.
{"formula": "Ca4BiSbO", "space_group": "I4mm", "property": "second-order optical susceptibility", "method": {"name": "r²SCAN perturbation theory to third order, for the electrons at low frequency with the ions held, on the structure from r²SCAN+rVV10", "program": "The DFT code, with our own scripts for the figures over directions", "known_error": "In our tests on CdTe, ZnGeP₂, GaAs and ZnO, whose gaps in r²SCAN are under 1.5 eV, the largest entries were 1.2, 1.2, 1.35 and 3.2 times those measured with infrared light (ZnO's by Zu et al., arXiv:2304.14532), and a smaller entry was far rougher."}, "notes": ["The response has local fields but no excitons, and keeps r²SCAN's own gap, which is about 1.3 eV on its k-mesh, though a mesh can miss the band edges.", "d is half of χ⁽²⁾, in Voigt's notation with x, y and z along a, b and c. Symmetry, and Kleinman's at low frequency, gives the entries that aren't listed, and all change sign in the inverted crystal.", "A powder's d is Kurtz and Perry's root mean square over orientations, which ignores phase matching. The largest d is a size, without its sign.", "Miller's ratio is the powder's d over the cube of the mean linear susceptibility.", "If spin–orbit coupling, which this response leaves out, makes the real gap narrower than r²SCAN's is without it, the electrons' response is probably larger.", "Where a cation has a lone pair, as Pb, Bi and Sn can, r²SCAN can greatly overstate the polar distortion, as it did in PbTiO₃ and Sn₂P₂S₆.", "The tests that give the known error had no compound of Bi.", "The remaining notes are on the crystal's structure and ground state.", "Without spin–orbit coupling, the gap in r²SCAN+rVV10 of a compound of Pb, Bi or Po can be far wider than the real one, as it is in PbTe and Bi₂Te₃.", "With spin–orbit coupling a gap in r²SCAN+rVV10 is usually too narrow, so it needn't be nearer the real one than the gap without."], "structure": {"cell": {"a": 4.687, "c": 16.396}, "sites": [["Ca", "2a", 0, 0, 0], ["Ca", "2a", 0, 0, 0.3306], ["Ca", "4b", 0, 0.5, 0.1594], ["Bi", "2a", 0, 0, 0.8015], ["Sb", "2a", 0, 0, 0.5223], ["O", "2a", 0, 0, 0.1531]], "relaxed_in": "r²SCAN+rVV10", "starting_structure": "a calculated one from the Alexandria database"}, "values": {"powder_d_pm_per_V": 2.53, "largest_d_with_pump_and_harmonic_polarised_alike_pm_per_V": 2.81, "light_polarised_for_that_d": "at θ = 59° from z, at any φ", "d_pm_per_V": {"d31": -2.7, "d33": 1.91}, "refractive_indices_for_light_polarised": {"across c": 2.894, "along c": 2.781}, "miller_ratio_pm_per_V": 0.007}, "ground_state": {"method": "r²SCAN+rVV10", "program": "dft", "energy_above_hull_meV_per_atom": 0, "magnetic_order": "none"}, "run_times": {"this_property": ["r²SCAN DFPT Raman tensors and χ⁽²⁾ with their ground state (7 atoms, 5×5×5 k-mesh, 16×16×16 k-mesh for the density and further k-points of its own for the field's response): 6.2 min on 16 vCPUs (AMD EPYC)."]}}